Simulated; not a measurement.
{"formula": "Y2CTe", "space_group": "P6_3/mmc", "property": "electric field gradients and quadrupole couplings", "method": {"name": "r²SCAN", "program": "dft", "known_error": "In our tests on 74 crystals, 83 quadrupole couplings of various elements lay typically 10% from the measured ones, and within 25% four times in five, though small ones can be far off."}, "notes": ["The gradients are for atoms at rest. Vzz is the tensor's principal value of largest size.", "Spin–orbit coupling is left out, which can move the gradients at and beside Te. In our tests it moved some heavy elements' by next to nothing, and Bi's in Bi₂Se₃ by over half."], "caution": "Some of these results are doubtful; see the notes after them.", "values": {"sites": {"Y": {"Vzz_1e21_V_per_m2": 1.46, "asymmetry": 0.0}, "C": {"Vzz_1e21_V_per_m2": 0.31, "asymmetry": 0.0, "Vzz_axis": "along c"}, "Te": {"Vzz_1e21_V_per_m2": 10.5, "asymmetry": 0.0}}}, "structure": {"cell": {"a": 3.854, "c": 13.965}, "sites": [["Y", "4f", "1/3", "2/3", 0.5937], ["C", "2a", 0, 0, 0], ["Te", "2c", "1/3", "2/3", 0.25]], "relaxed_in": "r²SCAN", "starting_structure": "a calculated one from the Open Quantum Materials Database"}, "ground_state": {"method": "r²SCAN", "program": "dft", "energy_above_hull_meV_per_atom": 0, "magnetic_order": "none"}, "notes_on_the_results": {"notes": ["By Löwdin's projections, C's p orbital along the axis of Vzz holds 1.18 electrons, and the two across it 1.18 each on average. These counts move charge from anions to cations, so they compare only between sites with like neighbours, and to about 0.03 electron. In our tests an imbalance of under 0.2 electron followed the gradient poorly.", "At Y and Te, a coarser mesh of k-points may change the gradient by up to a quarter, or by 0.04 × 10²¹ V/m² where it is small."]}, "run_times": {"this_property": ["r²SCAN single point with electric field gradients (8 atoms, 2,646 k-points): 10 s on 16 vCPUs (AMD EPYC).", "r²SCAN single point with electric field gradients (8 atoms, 1,445 k-points): 13 s on 4 vCPUs (AMD EPYC).", "r²SCAN single point (8 atoms, 676 k-points): 16 s on 4 vCPUs (AMD EPYC).", "Together these used 4.6 vCPU-minutes."]}}